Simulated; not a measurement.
{"formula": "GdCr2Si2", "space_group": "I4/mmm", "property": "magnetic moments under pressure", "method": {"name": "r²SCAN, from cells of slightly less and more volume with the shape and atoms relaxed, at 0 K", "program": "dft", "known_error": "In our tests of r²SCAN on three strongly magnetic metals, the net moment's fall with pressure was within 12% of the measured one in two of them, but three times too small in YFe₂, and in 29 crystals whose d ln m/d ln V was 1 or more, another meta-GGA found no magnetic order in half, and typically differed by a factor of two in the rest."}, "notes": ["r²SCAN can give V, Cr or Mn moments that are too large, or that the real metal lacks, and may then make it far too soft. In one test, on ten metals in which a third or more of the atoms were of those elements and had at least 1 μB, three bulk moduli were 24 to 43% below the measured ones, and the rest within 18%.", "The remaining notes are on the crystal's structure and ground state.", "r²SCAN can give a metal moments that are too large, or that the real one lacks, and can choose the wrong order.", "r²SCAN's large moments on Cr made several metals' volumes over 5% too large in our tests."], "caution": "The crystal's structure or ground state is in some doubt; see the notes after the results.", "structure": {"cell": {"a": 4.009, "c": 10.713}, "sites": [["Gd", "2a", 0, 0, 0], ["Cr", "4d", 0, 0.5, 0.25], ["Si", "4e", 0, 0, 0.3881]], "relaxed_in": "r²SCAN", "starting_structure": "a calculated one from the Materials Project"}, "values": {"log_moment_slope_with_log_volume": 0.52, "hydrostatic_bulk_modulus_GPa": 98.3}, "ground_state": {"method": "r²SCAN", "program": "dft", "energy_above_hull_meV_per_atom": 0, "magnetic_order": "ferrimagnetic", "kind_of_order_is_decided_in_this_method": false}, "notes_on_the_results": {"notes": ["With 2% less and more volume (steps of 0.02 in ln V), and the shape and atoms relaxed, in the same magnetic order, the pressure changes by +2.05 and −1.88 GPa, which is a bulk modulus of 98.3 GPa. Each 1% of volume changes a by 0.37% and c by 0.26%.", "The integral of the spin density's size, which is 2.86 μB per atom, changes by −1.07% when squeezed and by +1.02% when stretched, so d ln m/d ln V is 0.52. The net moment changes by −0.006 and +0.005 μB per formula unit.", "The remaining notes are on the crystal's structure and ground state.", "The magnetic order is undecided, since most of the net moment is that of Gd spins, alone or in chains or layers, on which the other spins' couplings largely cancel, and no order was obtained that differs only in that these alternate."]}, "run_times": {"this_property": ["r²SCAN relaxation in a fixed cell, 5 runs (5 atoms, 972 k-points, spin-polarised): from 10 s (1 step) to 17 s (3 steps) on 16 vCPUs (AMD EPYC), summing to 65 s."]}}